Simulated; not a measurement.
{"formula": "PbTe", "space_group": "Fm-3m", "property": "sound speeds, the Debye temperature, and rough estimates of the thermal conductivity", "method": {"name": "Christoffel's equation for sound, starting from the crystal as relaxed in revPBE", "program": "dft", "run_in": "revPBE", "by_quantity": ["Debye temperature, longitudinal speed of sound, transverse speed of sound: revPBE, from the elastic constants"], "in_general": "The elastic constants, from strained cells in the ground state's own method, give the speeds and the Debye temperature. Cahill's model gives the conductivity of a glass, and Slack's formula a rough one for the crystal, with no scattering calculated and the anharmonicity guessed from Poisson's ratio. In our test on 51 measured crystals, with r²SCAN's elastic constants, Slack's was typically off by a factor of 2.6, either way. The ground state's own program gives the stresses. Our own scripts fit the elastic constants to them, and apply the published formulas."}, "values": {"longitudinal_sound_speed_of_a_polycrystal_in_km/s": 2.92, "shear_sound_speed_of_a_polycrystal_in_km/s": 1.72, "Debye_mean_of_the_sound_speeds_in_km/s": 1.84, "highest_sound_speed_in_any_direction_in_km/s": 3.51, "lowest_sound_speed_in_any_direction_in_km/s": 1.35, "acoustic_impedance_of_a_polycrystal_in_MRayl": 22.3, "Debye_temperature_from_the_elastic_constants_in_K": 165, "least_lattice_thermal_conductivity_at_300_K_by_Cahill's_model_in_W/(m_K)": 0.32, "lattice_thermal_conductivity_at_300_K_by_Slack's_formula_in_W/(m_K)": 8.2}, "structure": {"cell": {"a": 6.63}, "sites": [["Pb", "4a", 0, 0, 0], ["Te", "4b", 0.5, 0.5, 0.5]], "relaxed_in": "revPBE", "starting_structure": "a measured one from the Crystallography Open Database"}, "notes_on_the_results": {"notes": ["Sound, from the elastic constants by the DFT code's revPBE: in a polycrystal 2.92 km/s lengthwise and 1.72 in shear, from a bulk modulus of 35.2 GPa, a shear modulus of 22.5 GPa and a density of 7.63 g/cm³. Its acoustic impedance is 22.3 MRayl.", "The three waves' speeds in km/s are 3.51, 1.35 and 1.35 along a. Over all directions they range from 1.35 to 3.51.", "Debye temperature: 165 K, from a mean speed of 1.84 km/s, which is over the single crystal's directions and weights the slowest waves most.", "Cahill's model gives 0.32 W/(m K) at 300 K for the conductivity that its lattice would have as a glass, which is roughly the least that it could have.", "Slack's formula gives 8.2 W/(m K) at 300 K, for 2 atoms in the primitive cell and a Grüneisen parameter of 1.44, which is only guessed from Poisson's ratio, 0.24. No scattering of phonons was calculated."]}, "run_times": {"this_calculation": ["revPBE relaxation in a fixed cell for the elastic constants, 2 runs (2 atoms, 9×9×9 k-mesh, 1 step): 3 to 17 s each on 4 vCPUs (Intel Xeon)."]}}